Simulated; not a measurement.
{"material": "amorphous Ga₀.₆Zr₀.₄O₁.₇ on Si", "family": "amorphous insulators on silicon, germanium and other cubic channels", "design": {"channel": "Si", "host": "Ga", "guest": "Zr", "share": 0.4, "nitrogen": 0}, "what": "one periodic stack of amorphous Ga₀.₆Zr₀.₄O₁.₇ and Si(001), with two interfaces", "formula": "Ga28Zr19O96Si88", "method": "A stack is periodic, with two abrupt interfaces on Si(001), and has no native oxide, interlayer, hydrogen or fixed charge. The insulator has just enough extra anions to take the electrons of the faces' cut bonds. The insulator was melted and quenched between the faces by the learned potential PET-MAD, with every mass set to 25 u, under restraints that keep the channel whole, its back bonds free of anions, the anions apart and the film unpolarised. Then r²SCAN relaxed it for up to about eight steps at one k-point, with the channel's inner planes held, and lined up the two sides by the potentials at their atoms. The insulator's edges are medians over 6 cells of the glass alone, which PET-MAD quenched and r²SCAN relaxed. They are from PBE0 with 1/ε∞ of exact exchange, in one snapshot of PET-MAD's zero-point and 300 K vibrations. The channel's edges are HSE06's at r²SCAN's lattice, with the valence edge raised as spin–orbit coupling raises r²SCAN's. The code is our DFT code, but for the channel's lattice and spin–orbit shift and the glass's ε∞, which are VASP's.", "check_against_measurements": {"summary": "This method failed its check, against internal photoemission from one group on 12 channels and photoemission from seven groups on silicon. Between channels, a change in the insulator's conduction edge over the channel's valence edge was 0.68 eV off (root mean square), where 0.5 was allowed and predicting no change gives 0.70. A change of insulator was 0.69 eV off for electrons, against 0.64, and 0.87 for holes, against 0.92. Without silica, both were about twice as far off as predicting no change. Against internal photoemission, the conduction edges of insulators other than silica lay 0.5 eV too low on silicon, on average, and 0.5 eV too high on germanium. Barriers for holes were 0.7 eV too high on average, and Al₂O₃'s and HfO₂'s on silicon 0.9 to 2.3 eV too high. Nine of the alloy channels weren't compared, SiGe among them. The channel's gap, which the barrier for electrons subtracts, is unchecked, as are the density, the permittivity and the bonds.", "properties": {}}, "caveats": ["The potential feels no long-range field, and it sets where the ions near the interface end up, and so the interface's dipole. Melting eight pairs again in r²SCAN moved their mean barriers by up to 0.7 eV, and the standard errors leave that out.", "A stack has a gap if r²SCAN gives it over 0.3 eV at its one k-point. The others are averaged in, and the mean is unsound if they are the majority.", "By our own rule, a cell is partly crystallised if its cations' strongest Bragg peak is over half a perfect crystal's. Glassy ones have 0.15 to 0.4 of it, and some lie between.", "The hybrid's gaps of these glasses can miss those of real films by about 2 eV either way. Silica's is 9.9 eV against a measured 8.9 (Afanas'ev and Stesmans, 2000)."], "this_stack": {"electron_barrier_ev": -0.068, "hole_barrier_ev": 4.24, "r2scan_gap_at_one_k_point_ev": 0.415}, "mean_of_all_stacks": {"electron_barrier_ev": -0.024, "hole_barrier_ev": 4.195, "percent_with_a_gap": 70.0}, "partly_crystallised": false, "strongest_bragg_peak_of_the_cations": 0.236, "mean_atom_of_the_channel_faces": {"bonds_to_insulator_anions": 2.0, "bonds_to_insulator_cations": 0.0, "bonds_along_the_face": 0.0, "share_with_under_four_bonds": 0.0}, "largest_force_left_ev_angstrom": 0.044, "quench_ps": 14.1, "structure_from_learned_potential": {"lattice_angstrom": [[10.88, 0.0, 0.0], [0.0, 10.88, 0.0], [0.0, 0.0, 31.953]], "sites_fractional": [["Si", 0.0251, 0.0337, 0.4246], ["Si", 0.2381, 0.2339, 0.4283], ["Si", 0.9855, 0.4862, 0.4263], ["Si", 0.303, 0.7674, 0.4335], ["Si", 0.5004, 0.9787, 0.421], ["Si", 0.7836, 0.275, 0.4318], ["Si", 0.5293, 0.5262, 0.4308], ["Si", 0.7262, 0.7436, 0.4237], ["Si", 0.1288, 0.376, 0.3847], ["Si", 0.3794, 0.1251, 0.385], ["Si", 0.1356, 0.8709, 0.3913], ["Si", 0.3849, 0.6236, 0.3852], ["Si", 0.6318, 0.3768, 0.3888], ["Si", 0.8794, 0.1337, 0.3827], ["Si", 0.6245, 0.8691, 0.3758], ["Si", 0.8746, 0.6285, 0.3851], ["Si", 0.0041, 0.2556, 0.3399], ["Si", 0.2509, 0.9985, 0.3429], ["Si", 0.0052, 0.7532, 0.344], ["Si", 0.2524, 0.5024, 0.3424], ["Si", 0.5042, 0.2533, 0.3434], ["Si", 0.7539, 0.0041, 0.3402], ["Si", 0.4961, 0.7453, 0.3379], ["Si", 0.7513, 0.5008, 0.3421], ["Si", 0.125, 0.125, 0.2979], ["Si", 0.375, 0.375, 0.2979], ["Si", 0.125, 0.625, 0.2979], ["Si", 0.375, 0.875, 0.2979], ["Si", 0.625, 0.125, 0.2979], ["Si", 0.875, 0.375, 0.2979], ["Si", 0.625, 0.625, 0.2979], ["Si", 0.875, 0.875, 0.2979], ["Si", 0.0, 0.0, 0.2554], ["Si", 0.25, 0.25, 0.2554], ["Si", 0.0, 0.5, 0.2554], ["Si", 0.25, 0.75, 0.2554], ["Si", 0.5, 0.0, 0.2554], ["Si", 0.75, 0.25, 0.2554], ["Si", 0.5, 0.5, 0.2554], ["Si", 0.75, 0.75, 0.2554], ["Si", 0.125, 0.375, 0.2128], ["Si", 0.375, 0.125, 0.2128], ["Si", 0.125, 0.875, 0.2128], ["Si", 0.375, 0.625, 0.2128], ["Si", 0.625, 0.375, 0.2128], ["Si", 0.875, 0.125, 0.2128], ["Si", 0.625, 0.875, 0.2128], ["Si", 0.875, 0.625, 0.2128], ["Si", 0.0, 0.25, 0.1702], ["Si", 0.25, 0.0, 0.1702], ["Si", 0.0, 0.75, 0.1702], ["Si", 0.25, 0.5, 0.1702], ["Si", 0.5, 0.25, 0.1702], ["Si", 0.75, 0.0, 0.1702], ["Si", 0.5, 0.75, 0.1702], ["Si", 0.75, 0.5, 0.1702], ["Si", 0.125, 0.125, 0.1277], ["Si", 0.375, 0.375, 0.1277], ["Si", 0.125, 0.625, 0.1277], ["Si", 0.375, 0.875, 0.1277], ["Si", 0.625, 0.125, 0.1277], ["Si", 0.875, 0.375, 0.1277], ["Si", 0.625, 0.625, 0.1277], ["Si", 0.875, 0.875, 0.1277], ["Si", 0.9967, 0.0003, 0.0856], ["Si", 0.2563, 0.2477, 0.0833], ["Si", 0.0029, 0.4946, 0.0846], ["Si", 0.2541, 0.7491, 0.0831], ["Si", 0.4989, 0.9987, 0.0839], ["Si", 0.747, 0.2537, 0.0825], ["Si", 0.4981, 0.5005, 0.0809], ["Si", 0.753, 0.7486, 0.0856], ["Si", 0.1349, 0.3762, 0.0407], ["Si", 0.3761, 0.1192, 0.0379], ["Si", 0.1175, 0.872, 0.0439], ["Si", 0.3819, 0.6342, 0.035], ["Si", 0.6174, 0.3707, 0.0355], ["Si", 0.8775, 0.1261, 0.0417], ["Si", 0.632, 0.8763, 0.0434], ["Si", 0.8727, 0.6171, 0.0436], ["Si", 0.0281, 0.2271, 0.0012], ["Si", 0.2208, 0.0101, 0.0003], ["Si", 0.0124, 0.7258, 0.002], ["Si", 0.2301, 0.5264, 0.995], ["Si", 0.5164, 0.2165, 0.989], ["Si", 0.7347, 0.018, 0.9995], ["Si", 0.5417, 0.7437, 0.9934], ["Si", 0.7323, 0.5194, 0.9972], ["Ga", 0.5356, 0.7072, 0.7496], ["O", 0.9377, 0.6739, 0.6432], ["O", 0.7729, 0.8378, 0.4592], ["O", 0.3784, 0.0518, 0.7845], ["O", 0.9676, 0.908, 0.6536], ["O", 0.9223, 0.8192, 0.8003], ["O", 0.0498, 0.135, 0.6339], ["O", 0.213, 0.7366, 0.6499], ["Ga", 0.4187, 0.1313, 0.675], ["O", 0.3168, 0.8208, 0.8648], ["O", 0.0179, 0.944, 0.5685], ["Zr", 0.8987, 0.3803, 0.9141], ["O", 0.69, 0.7361, 0.6728], ["Ga", 0.3843, 0.5969, 0.8114], ["O", 0.2565, 0.4867, 0.9464], ["O", 0.0096, 0.5515, 0.8999], ["O", 0.7946, 0.9845, 0.8668], ["Ga", 0.63, 0.4511, 0.7926], ["Ga", 0.4822, 0.1681, 0.5753], ["Ga", 0.7552, 0.01, 0.4701], ["Zr", 0.8539, 0.6174, 0.5844], ["O", 0.2541, 0.9385, 0.9567], ["O", 0.3928, 0.9651, 0.6816], ["O", 0.0914, 0.2021, 0.5541], ["Ga", 0.7076, 0.9699, 0.7465], ["Zr", 0.9731, 0.0998, 0.6931], ["O", 0.16, 0.0593, 0.7138], ["O", 0.7995, 0.9851, 0.527], ["O", 0.3581, 0.0412, 0.5713], ["O", 0.5821, 0.8037, 0.854], ["O", 0.7862, 0.7604, 0.5574], ["Zr", 0.6535, 0.8924, 0.5593], ["Ga", 0.2284, 0.9239, 0.6853], ["Ga", 0.214, 0.084, 0.7704], ["Zr", 0.1257, 0.6535, 0.5107], ["Zr", 0.2619, 0.6469, 0.7013], ["O", 0.0907, 0.0681, 0.8749], ["O", 0.8192, 0.4825, 0.6907], ["O", 0.8738, 0.954, 0.7264], ["Zr", 0.1748, 0.4148, 0.773], ["O", 0.1855, 0.2322, 0.7992], ["O", 0.7472, 0.9713, 0.6102], ["O", 0.8915, 0.1414, 0.8166], ["Ga", 0.6824, 0.5554, 0.6702], ["Zr", 0.905, 0.0798, 0.5964], ["O", 0.8446, 0.2265, 0.5669], ["Ga", 0.9504, 0.9102, 0.5152], ["Zr", 0.7109, 0.1527, 0.8467], ["Ga", 0.8149, 0.7122, 0.7753], ["O", 0.6367, 0.0703, 0.785], ["O", 0.6754, 0.8042, 0.7599], ["O", 0.9378, 0.0167, 0.4663], ["O", 0.5671, 0.0215, 0.8799], ["Ga", 0.7069, 0.2234, 0.535], ["O", 0.4005, 0.8797, 0.4411], ["Ga", 0.6774, 0.0769, 0.6492], ["Ga", 0.4082, 0.6918, 0.5344], ["O", 0.8863, 0.381, 0.4424], ["Ga", 0.4289, 0.1947, 0.888], ["O", 0.1096, 0.5313, 0.7131], ["O", 0.6315, 0.121, 0.9869], ["O", 0.1323, 0.1308, 0.4392], ["O", 0.7347, 0.3187, 0.7981], ["O", 0.253, 0.3269, 0.7229], ["O", 0.445, 0.7306, 0.7008], ["O", 0.5294, 0.2192, 0.8411], ["Ga", 0.1638, 0.2099, 0.8574], ["Zr", 0.1831, 0.4632, 0.8898], ["O", 0.1257, 0.1207, 0.9861], ["O", 0.777, 0.2751, 0.8869], ["O", 0.0392, 0.6756, 0.5683], ["O", 0.5961, 0.0367, 0.4541], ["O", 0.2931, 0.2175, 0.648], ["Zr", 0.4433, 0.9235, 0.8378], ["O", 0.7504, 0.208, 0.4774], ["Ga", 0.5564, 0.4606, 0.5962], ["O", 0.4696, 0.2367, 0.9417], ["O", 0.1071, 0.3898, 0.6234], ["O", 0.1928, 0.4698, 0.5333], ["Zr", 0.0798, 0.8039, 0.612], ["O", 0.5394, 0.8151, 0.9487], ["Ga", 0.5359, 0.8447, 0.6697], ["O", 0.5365, 0.5434, 0.8345], ["O", 0.2433, 0.5207, 0.8313], ["O", 0.5884, 0.5444, 0.7385], ["Zr", 0.3594, 0.3938, 0.5187], ["Zr", 0.6692, 0.8869, 0.9083], ["Ga", 0.8968, 0.2865, 0.7836], ["O", 0.2896, 0.3012, 0.8809], ["O", 0.6321, 0.6257, 0.9853], ["O", 0.9751, 0.2867, 0.9585], ["O", 0.7938, 0.4769, 0.9532], ["O", 0.0027, 0.4191, 0.7858], ["O", 0.4279, 0.7522, 0.7917], ["Ga", 0.8487, 0.8059, 0.6777], ["Zr", 0.96, 0.9743, 0.8407], ["O", 0.0455, 0.7988, 0.4912], ["Zr", 0.2062, 0.9277, 0.8976], ["O", 0.9526, 0.7708, 0.9589], ["O", 0.165, 0.8089, 0.7255], ["O", 0.9066, 0.4742, 0.5512], ["O", 0.7532, 0.589, 0.8068], ["Ga", 0.3541, 0.8863, 0.5938], ["O", 0.2122, 0.9511, 0.6251], ["O", 0.7707, 0.9551, 0.9555], ["O", 0.4857, 0.3588, 0.7766], ["O", 0.6338, 0.9747, 0.6933], ["O", 0.4861, 0.2182, 0.7174], ["O", 0.3314, 0.5437, 0.755], ["O", 0.5531, 0.4434, 0.6577], ["O", 0.0555, 0.3347, 0.8754], ["O", 0.6942, 0.5533, 0.6081], ["O", 0.0406, 0.8362, 0.881], ["O", 0.5792, 0.3251, 0.5588], ["Ga", 0.2126, 0.3642, 0.6669], ["O", 0.9138, 0.7143, 0.7263], ["O", 0.5273, 0.8013, 0.5281], ["O", 0.295, 0.6953, 0.4808], ["O", 0.6295, 0.6366, 0.4407], ["O", 0.4413, 0.5379, 0.5593], ["O", 0.6033, 0.0872, 0.546], ["O", 0.3305, 0.0562, 0.8723], ["O", 0.47, 0.4773, 0.4741], ["Ga", 0.6624, 0.6575, 0.8511], ["O", 0.7768, 0.7189, 0.8905], ["Zr", 0.2103, 0.1379, 0.5961], ["O", 0.0975, 0.9753, 0.7912], ["O", 0.5131, 0.8547, 0.6122], ["Ga", 0.9563, 0.5686, 0.6946], ["Ga", 0.0245, 0.8602, 0.7546], ["Zr", 0.0541, 0.377, 0.5649], ["O", 0.3437, 0.2699, 0.5657], ["Zr", 0.4483, 0.4092, 0.7151], ["O", 0.1215, 0.6287, 0.9896], ["O", 0.2927, 0.2917, 0.4711], ["O", 0.3249, 0.4946, 0.6709], ["O", 0.826, 0.147, 0.6562], ["Ga", 0.9449, 0.7096, 0.9064], ["O", 0.276, 0.7662, 0.5626], ["Ga", 0.4969, 0.1844, 0.7809], ["O", 0.5355, 0.1498, 0.6318], ["O", 0.0517, 0.5496, 0.466], ["O", 0.9482, 0.2249, 0.7331]]}, "structure_after_r2scan": {"lattice_angstrom": [[10.88, 0.0, 0.0], [0.0, 10.88, 0.0], [0.0, 0.0, 31.953]], "sites_fractional": [["Si", 0.0236, 0.0365, 0.424], ["Si", 0.2368, 0.2312, 0.4276], ["Si", 0.9803, 0.4851, 0.4263], ["Si", 0.2989, 0.7704, 0.4312], ["Si", 0.4972, 0.9774, 0.4213], ["Si", 0.7796, 0.2758, 0.4308], ["Si", 0.5271, 0.5289, 0.4298], ["Si", 0.725, 0.7411, 0.4238], ["Si", 0.1275, 0.3767, 0.386], ["Si", 0.3789, 0.1249, 0.3852], ["Si", 0.1313, 0.8717, 0.3912], ["Si", 0.383, 0.6248, 0.3848], ["Si", 0.6288, 0.377, 0.3889], ["Si", 0.8767, 0.134, 0.3825], ["Si", 0.6231, 0.8686, 0.3767], ["Si", 0.8728, 0.6277, 0.3853], ["Si", 0.0041, 0.2563, 0.34], ["Si", 0.2504, 0.998, 0.3429], ["Si", 0.0037, 0.7521, 0.3436], ["Si", 0.2513, 0.5014, 0.3423], ["Si", 0.5031, 0.2526, 0.343], ["Si", 0.7524, 0.0026, 0.3401], ["Si", 0.4964, 0.7457, 0.3376], ["Si", 0.7501, 0.5003, 0.342], ["Si", 0.125, 0.125, 0.2979], ["Si", 0.375, 0.375, 0.2979], ["Si", 0.125, 0.625, 0.2979], ["Si", 0.375, 0.875, 0.2979], ["Si", 0.625, 0.125, 0.2979], ["Si", 0.875, 0.375, 0.2979], ["Si", 0.625, 0.625, 0.2979], ["Si", 0.875, 0.875, 0.2979], ["Si", 0.0, 0.0, 0.2554], ["Si", 0.25, 0.25, 0.2554], ["Si", 0.0, 0.5, 0.2554], ["Si", 0.25, 0.75, 0.2554], ["Si", 0.5, 0.0, 0.2554], ["Si", 0.75, 0.25, 0.2554], ["Si", 0.5, 0.5, 0.2554], ["Si", 0.75, 0.75, 0.2554], ["Si", 0.125, 0.375, 0.2128], ["Si", 0.375, 0.125, 0.2128], ["Si", 0.125, 0.875, 0.2128], ["Si", 0.375, 0.625, 0.2128], ["Si", 0.625, 0.375, 0.2128], ["Si", 0.875, 0.125, 0.2128], ["Si", 0.625, 0.875, 0.2128], ["Si", 0.875, 0.625, 0.2128], ["Si", 0.0, 0.25, 0.1702], ["Si", 0.25, 0.0, 0.1702], ["Si", 0.0, 0.75, 0.1702], ["Si", 0.25, 0.5, 0.1702], ["Si", 0.5, 0.25, 0.1702], ["Si", 0.75, 0.0, 0.1702], ["Si", 0.5, 0.75, 0.1702], ["Si", 0.75, 0.5, 0.1702], ["Si", 0.125, 0.125, 0.1277], ["Si", 0.375, 0.375, 0.1277], ["Si", 0.125, 0.625, 0.1277], ["Si", 0.375, 0.875, 0.1277], ["Si", 0.625, 0.125, 0.1277], ["Si", 0.875, 0.375, 0.1277], ["Si", 0.625, 0.625, 0.1277], ["Si", 0.875, 0.875, 0.1277], ["Si", 0.9956, 0.0008, 0.0859], ["Si", 0.2541, 0.2485, 0.0836], ["Si", 0.0012, 0.4963, 0.0851], ["Si", 0.252, 0.7501, 0.0834], ["Si", 0.4974, 0.9995, 0.0842], ["Si", 0.7458, 0.2529, 0.0828], ["Si", 0.4975, 0.5004, 0.0814], ["Si", 0.7517, 0.7495, 0.0861], ["Si", 0.1302, 0.3761, 0.0413], ["Si", 0.3718, 0.1182, 0.0383], ["Si", 0.1147, 0.8724, 0.0439], ["Si", 0.3778, 0.6326, 0.036], ["Si", 0.6158, 0.3695, 0.036], ["Si", 0.8733, 0.1236, 0.0418], ["Si", 0.6286, 0.8752, 0.044], ["Si", 0.87, 0.6182, 0.0442], ["Si", 0.0211, 0.2287, 0.0027], ["Si", 0.2143, 0.0129, 0.0008], ["Si", 0.0082, 0.7268, 0.0028], ["Si", 0.2245, 0.5266, 0.9971], ["Si", 0.5124, 0.2159, 0.9917], ["Si", 0.7293, 0.0156, 0.0001], ["Si", 0.5359, 0.7402, 0.9965], ["Si", 0.7296, 0.5198, 0.999], ["Ga", 0.5132, 0.7145, 0.7489], ["O", 0.9139, 0.661, 0.6411], ["O", 0.7723, 0.8337, 0.4604], ["O", 0.3623, 0.0554, 0.7852], ["O", 0.9406, 0.8995, 0.6523], ["O", 0.9018, 0.8267, 0.7978], ["O", 0.032, 0.1274, 0.6354], ["O", 0.1803, 0.7087, 0.6463], ["Ga", 0.4048, 0.1367, 0.6739], ["O", 0.2926, 0.8273, 0.8657], ["O", 0.0129, 0.9533, 0.569], ["Zr", 0.8952, 0.3855, 0.9154], ["O", 0.6653, 0.7285, 0.6683], ["Ga", 0.368, 0.5996, 0.8108], ["O", 0.2511, 0.4876, 0.948], ["O", 0.0005, 0.5525, 0.9001], ["O", 0.7665, 0.0029, 0.8646], ["Ga", 0.6132, 0.4609, 0.7918], ["Ga", 0.4533, 0.1612, 0.5728], ["Ga", 0.7527, 0.0049, 0.4676], ["Zr", 0.8443, 0.6067, 0.581], ["O", 0.2409, 0.9436, 0.9557], ["O", 0.3796, 0.9727, 0.6846], ["O", 0.0558, 0.2018, 0.5585], ["Ga", 0.6929, 0.9771, 0.7438], ["Zr", 0.9515, 0.112, 0.6936], ["O", 0.1382, 0.068, 0.7161], ["O", 0.7919, 0.9849, 0.5267], ["O", 0.3323, 0.033, 0.5706], ["O", 0.5675, 0.8147, 0.853], ["O", 0.7659, 0.7521, 0.5594], ["Zr", 0.6419, 0.891, 0.5566], ["Ga", 0.2145, 0.94, 0.6877], ["Ga", 0.1967, 0.0899, 0.7724], ["Zr", 0.1191, 0.6591, 0.5093], ["Zr", 0.2385, 0.6482, 0.6997], ["O", 0.0626, 0.0715, 0.8756], ["O", 0.7956, 0.4866, 0.6952], ["O", 0.8643, 0.9759, 0.7301], ["Zr", 0.1597, 0.4174, 0.7746], ["O", 0.1719, 0.2367, 0.8014], ["O", 0.7313, 0.9712, 0.6079], ["O", 0.8793, 0.1501, 0.8125], ["Ga", 0.6681, 0.549, 0.6661], ["Zr", 0.886, 0.0876, 0.5945], ["O", 0.7973, 0.2225, 0.57], ["Ga", 0.9504, 0.9236, 0.5145], ["Zr", 0.7071, 0.1746, 0.843], ["Ga", 0.7951, 0.7204, 0.7725], ["O", 0.6259, 0.0834, 0.7807], ["O", 0.6549, 0.8114, 0.7567], ["O", 0.9332, 0.0229, 0.4661], ["O", 0.5156, 0.0137, 0.8887], ["Ga", 0.6789, 0.2158, 0.5309], ["O", 0.3956, 0.881, 0.4419], ["Ga", 0.659, 0.0769, 0.6454], ["Ga", 0.3966, 0.6868, 0.5297], ["O", 0.8824, 0.3798, 0.4438], ["Ga", 0.4223, 0.1839, 0.8915], ["O", 0.0878, 0.5398, 0.7165], ["O", 0.6267, 0.1194, 0.9877], ["O", 0.1311, 0.1297, 0.4411], ["O", 0.7223, 0.3314, 0.7963], ["O", 0.235, 0.3294, 0.7236], ["O", 0.4218, 0.7362, 0.7001], ["O", 0.5189, 0.2074, 0.8417], ["Ga", 0.1644, 0.2033, 0.8605], ["Zr", 0.1819, 0.4598, 0.8917], ["O", 0.1203, 0.1245, 0.9866], ["O", 0.7696, 0.2892, 0.8847], ["O", 0.0231, 0.678, 0.5668], ["O", 0.5904, 0.0298, 0.4568], ["O", 0.27, 0.2082, 0.6478], ["Zr", 0.4188, 0.927, 0.8395], ["O", 0.7396, 0.2088, 0.4763], ["Ga", 0.5412, 0.4567, 0.5943], ["O", 0.4625, 0.2374, 0.9443], ["O", 0.0935, 0.3909, 0.6245], ["O", 0.199, 0.4774, 0.5313], ["Zr", 0.0586, 0.8014, 0.6124], ["O", 0.5289, 0.81, 0.9509], ["Ga", 0.517, 0.8457, 0.6686], ["O", 0.5217, 0.5518, 0.8341], ["O", 0.2315, 0.5202, 0.8314], ["O", 0.5636, 0.55, 0.74], ["Zr", 0.3618, 0.3897, 0.517], ["Zr", 0.6451, 0.8928, 0.9105], ["Ga", 0.8846, 0.2977, 0.7812], ["O", 0.2899, 0.3038, 0.8824], ["O", 0.6285, 0.6251, 0.987], ["O", 0.9629, 0.2874, 0.9604], ["O", 0.7911, 0.4822, 0.9543], ["O", 0.9894, 0.4269, 0.7894], ["O", 0.4078, 0.7567, 0.792], ["Ga", 0.823, 0.7929, 0.671], ["Zr", 0.9364, 0.979, 0.8405], ["O", 0.046, 0.8097, 0.4925], ["Zr", 0.1768, 0.9305, 0.8988], ["O", 0.952, 0.7733, 0.9589], ["O", 0.1429, 0.8174, 0.7216], ["O", 0.9115, 0.4628, 0.5509], ["O", 0.7349, 0.5999, 0.8053], ["Ga", 0.3384, 0.8769, 0.5912], ["O", 0.1988, 0.9377, 0.6277], ["O", 0.7594, 0.9547, 0.9545], ["O", 0.4715, 0.3594, 0.7777], ["O", 0.6235, 0.9716, 0.6899], ["O", 0.469, 0.2265, 0.7159], ["O", 0.3136, 0.5465, 0.755], ["O", 0.5327, 0.447, 0.6564], ["O", 0.0557, 0.331, 0.8795], ["O", 0.6902, 0.53, 0.606], ["O", 0.0139, 0.8398, 0.8796], ["O", 0.5441, 0.3213, 0.5541], ["Ga", 0.1991, 0.3585, 0.6668], ["O", 0.889, 0.7226, 0.7227], ["O", 0.5128, 0.8009, 0.5281], ["O", 0.2877, 0.6967, 0.4789], ["O", 0.6285, 0.6361, 0.4426], ["O", 0.4342, 0.5397, 0.5584], ["O", 0.5774, 0.0818, 0.5443], ["O", 0.2941, 0.0677, 0.8706], ["O", 0.4636, 0.4834, 0.4739], ["Ga", 0.6472, 0.6674, 0.8507], ["O", 0.7595, 0.7245, 0.891], ["Zr", 0.1848, 0.127, 0.5957], ["O", 0.0827, 0.9774, 0.7924], ["O", 0.4957, 0.8583, 0.6116], ["Ga", 0.9364, 0.5686, 0.6955], ["Ga", 0.0049, 0.8741, 0.7529], ["Zr", 0.0668, 0.384, 0.5637], ["O", 0.3105, 0.2629, 0.5653], ["Zr", 0.4309, 0.4146, 0.7159], ["O", 0.1171, 0.6295, 0.9907], ["O", 0.2948, 0.2858, 0.4713], ["O", 0.3063, 0.4924, 0.6721], ["O", 0.8059, 0.1479, 0.6556], ["Ga", 0.9282, 0.7083, 0.9073], ["O", 0.2643, 0.757, 0.5604], ["Ga", 0.482, 0.1861, 0.781], ["O", 0.5157, 0.1503, 0.6291], ["O", 0.0402, 0.553, 0.4672], ["O", 0.9383, 0.2509, 0.7291]]}, "definitions": "The barrier for holes is the channel's valence edge less the insulator's, and that for electrons is the insulator's conduction edge less the channel's. By our own rule, the glass's valence edge passes over one filled level for every 20 anions, which in oxides usually puts it 0.2 to 0.7 eV under the highest, and with nitrogen can put it further. Its conduction edge passes over up to as many empty levels that are spread over fewer than ten atoms.", "run_times": ["r²SCAN and HSE06 on the channel's crystal in our DFT code (8 atoms): 26 s on 16 vCPUs (Intel Xeon).", "melt, quench and vibrations of the glass with PET-MAD, 6 runs (108 atoms): 845 to 2,530 s each on 4 vCPUs (AMD EPYC, Intel Xeon).", "r²SCAN relaxation of the glass in our DFT code, 6 runs (108 atoms): 100 to 278 s each on 16 vCPUs (AMD EPYC, Intel Xeon).", "levels of the glass in our DFT code, once with HSE06 and twice with dielectric-dependent PBE0, 6 runs (108 atoms): 224 to 487 s each on 16 vCPUs (AMD EPYC, Intel Xeon).", "melt and quench of the insulator on the channel with PET-MAD, 10 runs (231 atoms): 720 to 1,363 s each on 16 vCPUs (AMD EPYC, Intel Xeon).", "r²SCAN relaxation of the stack in our DFT code, 10 runs (231 atoms): 115 to 566 s each on 16 vCPUs (AMD EPYC, Intel Xeon)."]}